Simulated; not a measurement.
{"formula": "La3ScO6", "space_group": "R-3", "property": "surface energy and band edges", "of": {"face": "(1 1 -2 0)", "terminations": ["O, with 2 La at 0.63 Å beneath it as cut", "O, with La at 0.14 Å and O at 0.51 Å beneath it as cut"]}, "method": {"name": "r²SCAN on a slab", "program": "dft"}, "notes": ["The cut parts a slightly buckled plane of atoms, and a face that ends in the whole plane can have very different values.", "The cut breaks 13.6 La–O (2.42 to 2.50 Å) and 1.5 Sc–O (2.18 Å) bonds per nm², for the two new faces together.", "The slab's two sides differ, so its energy and stress are their means, and any pair of numbers is in the order of the terminations.", "The slab is bare and stoichiometric. A learned potential (PET-OMat) chose its cut.", "The remaining notes are on the crystal's structure and ground state.", "The gap in r²SCAN is typically 20 to 30% too narrow, by our tests."], "caution": "Some of these results are doubtful; see the notes after them.", "values": {"mean_surface_energy_J_per_m2": null, "ionisation_energy_eV": null, "electron_affinity_eV": null}, "structure": {"cell": {"a": 10.007, "c": 11.429}, "sites": [["La", "18f", 0.0406, 0.2668, 0.2045], ["Sc", "3a", 0, 0, 0], ["Sc", "3b", 0, 0, 0.5], ["O", "18f", 0.0272, 0.1815, 0.8865], ["O", "18f", 0.0308, 0.2025, 0.4056]], "relaxed_in": "r²SCAN", "starting_structure": "a calculated one from the Materials Project", "slab": {"atoms": 80, "thickness_A": 20.0, "surface_cell": {"a": 6.92, "b": 9.56, "gamma": 93.8}}}, "ground_state": {"method": "r²SCAN", "program": "dft", "energy_above_hull_meV_per_atom": 44, "magnetic_order": "none"}, "notes_on_the_results": {"notes": ["As cut, the slab has an electric field inside, from a polar cut or from charge that passes between its sides, and it wasn't relaxed. Another termination of this face needn't have one. Such a field tilts a slab's levels, and makes its energy depend on its thickness. So its figures are unreliable, and none is given as a value.", "The remaining notes are on the crystal's structure and ground state.", "Learned potentials relaxed some other structures of this formula and put them higher, and DFT didn't calculate them, so one may still be lower."], "on_the_method": {"known_error": "None applies, since it gives no value."}}, "run_times": {"this_property": ["The learned potential PET-OMat, first guess at the structure, which DFT may not use (20 atoms): 9 s on 4 vCPUs (AMD EPYC).", "The learned potential PET-OMat, screening and relaxations of candidate slabs, 5 runs: from 2.3 min (at most 128 atoms, 1 face) to 8.6 min (at most 128 atoms, 14 faces) on 16 vCPUs (AMD EPYC), summing to 25 min.", "r²SCAN relaxation in a fixed cell (100 atoms, 3 k-points, cell with vacuum, 7 steps): 54 s on 16 vCPUs (AMD EPYC).", "r²SCAN single point (100 atoms, 3 k-points, cell with vacuum): 28 s on 16 vCPUs (AMD EPYC).", "r²SCAN single point (20 atoms, 36 k-points): 12 s on 4 vCPUs (AMD EPYC 9R45).", "r²SCAN relaxation in a fixed cell, 5 runs (cell with vacuum): from 31 s (60 atoms, 6 k-points, 7 steps) to 2.1 min (160 atoms, 3 k-points, 7 steps) on 16 vCPUs, summing to 5.5 min.", "r²SCAN single point, 16 runs: from 16 s (60 atoms, 4 k-points, cell with vacuum) to 5.4 min (80 atoms, 48 k-points, cell with vacuum) on 16 vCPUs (AMD EPYC), summing to 21 min.", "r²SCAN single point, 3 runs (20 atoms): from 15 s to 19 s (both of those: 36 k-points) on 4 vCPUs (AMD EPYC), summing to 52 s.", "r²SCAN single point with band energies, 3 runs (cell with vacuum): from 71 s (80 atoms, 9 k-points, bands at 17 k-points) to 3.0 min (160 atoms, 3 k-points, bands at 11 k-points) on 16 vCPUs (AMD EPYC), summing to 6.0 min.", "r²SCAN single point with band energies (20 atoms, 3×3×3 k-mesh, bands at 1 k-point): 9 s on 4 vCPUs (AMD EPYC).", "HSE06 single point with band energies (20 atoms, 3×3×3 k-mesh, bands at 2 k-points): 73 s on 16 vCPUs (Intel Xeon).", "HSE06 single point, 3 runs (cell with vacuum): from 80 s (60 atoms, 4 k-points) to 2.9 min (100 atoms, 2 k-points) on 16 vCPUs (AMD EPYC), summing to 6.0 min.", "Together these used 18 vCPU-hours.", "These runs were for 6 cuts of its faces together."]}}